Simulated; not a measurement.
{"formula": "FeInF6", "space_group": "R-3", "property": "effective masses", "method": {"name": "r²SCAN+U without spin–orbit coupling or phonons, as the bare bands' conductivity masses, averaged over each edge's carriers at 300 K", "program": "The DFT code and BoltzTraP2 26.3.1"}, "notes": ["A carrier's mass is the harmonic mean over directions.", "The distance to the next band is the least at one k-point, among the states within 0.1 eV of the edge.", "The masses are averaged over magnetic domains.", "Spin–orbit coupling on its heavy atoms can change the masses markedly.", "The moments are held in their order, which a real crystal may have lost at 300 K. Another order, even of nearly the same energy, can halve or double a heavy mass.", "Values are capped at 50 mₑ. A heavier mass is only rough, and the interpolation's noise can make it far too light.", "These masses can depend strongly on the U, and with the same U two codes differed by a quarter in one of our tests. Real carriers in such a crystal may hop as small polarons, which are left out.", "The remaining notes are on the crystal's structure and ground state.", "In our tests on five chlorides and bromides, the gap in r²SCAN with a U was up to 1.5 eV too narrow. We have tested no fluoride, whose gap may be several eV too narrow.", "r²SCAN+U can choose the wrong magnetic order, or give one to a crystal that really has none."], "caution": "Some of these results are doubtful; see the notes after them.", "structure": {"cell": {"a": 5.188, "c": 14.01}, "sites": [["Fe", "3a", 0, 0, 0], ["In", "3b", 0, 0, 0.5], ["F", "18f", 0.0138, 0.3813, 0.747]], "relaxed_in": "r²SCAN+U (U = 2.5 eV on Fe)", "starting_structure": "a calculated one, made by putting other elements into a structure from the Materials Project or the Crystallography Open Database and relaxing it with the learned potential PET-OMat"}, "values": {"electron_mass_mₑ": 49, "electron_masses_by_direction_mₑ": {"in the ab plane": 44, "along c": "over 50"}, "electron_density_of_states_mass_mₑ": 20, "effective_density_of_conduction_states_at_300_K_per_cm3": 2.2e+21, "distance_to_the_next_conduction_band_of_its_spin_eV": 0.0, "hole_mass_mₑ": 2.0, "hole_masses_by_direction_mₑ": {"in the ab plane": 2.3, "along c": 1.6}, "hole_density_of_states_mass_mₑ": 3.8, "effective_density_of_valence_states_at_300_K_per_cm3": 1.8e+20, "distance_to_the_next_valence_band_of_its_spin_eV": 0.2}, "ground_state": {"method": "r²SCAN+U", "program": "dft", "energy_above_hull_meV_per_atom": 7, "magnetic_order": "antiferromagnetic"}, "notes_on_the_results": {"notes": ["Electrons: 44.2 mₑ in the ab plane and 65 along c, with a harmonic mean of 49.4. Their density-of-states mass, with all bands and valleys, is 19.7 mₑ. At the edge's own wavevector, the next band of its spin lies 0.08 eV higher. Among the states within 0.1 eV of the edge, that vertical distance falls to zero.", "The magnetic cell is twice as large as the crystal's primitive cell. That folds the bands, so the next band can be the same one, brought from another wavevector."], "on_the_method": {"known_error": "We have no test on magnets or on bands as narrow as its electrons', whose masses depend strongly on the functional and the U, and whose real carriers often hop as small polarons."}}, "run_times": {"this_property": ["r²SCAN+U single point with band energies, 6 runs (16 atoms, 216 k-points, spin-polarised): from 9 s (bands at 1 k-point) to 41 s (bands at 306 k-points) on 16 vCPUs (AMD EPYC), summing to 2.7 min.", "BoltzTraP2, band interpolation and Boltzmann transport (16 atoms, 10 bands, 653 irreducible k-points): 17 s on 4 vCPUs (AMD EPYC).", "Together these used 45 vCPU-minutes."]}}